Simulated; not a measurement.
{"formula": "C4H7N8NaO3", "space_group": "P-1", "property": "refractive index and optical absorption", "method": {"name": "r²SCAN+rVV10 by independent particles, moved to HSE06's gap, without excitons, local fields, phonons or spin–orbit coupling", "program": "dft", "known_error": "In our tests on 54 crystals with direct gaps over 1.2 eV, it missed the refractive index measured below the gap by 3% on average, while Abbe numbers were about a quarter too high, and absorption near the edge was often only half the measured."}, "notes": ["Local fields would lower the index and the absorption most for light polarised perpendicular to its chains.", "Coordinates of k are in the reciprocal axes of the conventional cell.", "The remaining notes are on the crystal's structure and ground state.", "The gap in r²SCAN+rVV10 is typically 20 to 30% too narrow, by our tests."], "caution": "The crystal's structure or ground state is in some doubt; see the notes after the results.", "values": {"refractive_index_at_long_wavelengths": 1.73, "electronic_permittivity": 3.01, "refractive_index_at_589_nm": 1.77, "refractive_index_at_589_nm_by_polarisation": {"at 6° from a": 1.48, "nearly perpendicular to the ac plane": 1.85, "at 17° from c": 1.95}, "birefringence_at_long_wavelengths": 0.419, "birefringence_at_589_nm": 0.468, "abbe_number": 25, "onset_of_direct_absorption_at_1_per_μm_eV": 4.73, "onset_above_band_gap_eV": 0.11, "onset_of_direct_absorption_at_10_per_μm_eV": 4.73, "direct_absorption_at_589_nm_per_μm": 0, "efficiency_of_an_ideal_solar_cell_0.5_μm_thick_by_direct_absorption_percent": 0.0}, "structure": {"cell": {"a": 6.288, "b": 7.208, "c": 10.419, "alpha": 109.17, "beta": 101.6, "gamma": 94.66}, "sites": [["Na", "2i", 0.0627, 0.1878, 0.438], ["C", "2i", 0.1807, 0.7347, 0.8356], ["C", "2i", 0.1904, 0.9535, 0.8798], ["C", "2i", 0.2152, 0.6046, 0.9089], ["C", "2i", 0.2837, 0.6306, 0.055], ["O", "2i", 0.1288, 0.0288, 0.7886], ["O", "2i", 0.2497, 0.9505, 0.5161], ["O", "2i", 0.3859, 0.2798, 0.3811], ["N", "2i", 0.1106, 0.4353, 0.681], ["N", "2i", 0.1176, 0.6225, 0.6969], ["N", "2i", 0.168, 0.4224, 0.8081], ["N", "2i", 0.2625, 0.0605, 0.0144], ["N", "2i", 0.2888, 0.4797, 0.1035], ["N", "2i", 0.3512, 0.805, 0.1599], ["N", "2i", 0.3607, 0.5642, 0.241], ["N", "2i", 0.398, 0.759, 0.2747], ["H", "2i", 0.1654, 0.2811, 0.8162], ["H", "2i", 0.2648, 0.2114, 0.0447], ["H", "2i", 0.3096, 0.892, 0.4347], ["H", "2i", 0.3091, -0.0032, 0.0881], ["H", "2i", 0.3938, 0.391, 0.3472], ["H", "2i", 0.3689, 0.0471, 0.5878], ["H", "2i", 0.5355, 0.2569, 0.4044]], "relaxed_in": "r²SCAN+rVV10", "starting_structure": "a measured one from the Crystallography Open Database"}, "ground_state": {"method": "r²SCAN+rVV10", "program": "dft", "energy_above_hull_meV_per_atom": 183, "magnetic_order": "none"}, "notes_on_the_results": {"notes": ["Every transition is moved up by 0.83 eV, which makes the least direct gap 4.73 eV, as in HSE06. The band gap in HSE06 is 4.62 eV, and without phonons nothing is absorbed between the two.", "The transition across r²SCAN+rVV10's least direct gap, at a point near k = (0.05, 0.29, −0.14), is allowed: its Kane energy 2|p|²/m is 1.33 eV, as a mean over polarisations.", "Some polarisation reaches 1 per μm at 4.73 eV, and at 4.87 eV all of them do, a spread of 0.14 eV. The first polarisation lies at 28° from c and the last at 15° from a, 86° apart.", "Up to 12 eV, the mean ε₂, smoothed, has 7 peaks, of which the lowest in energy and the most prominent are 2.4 at 4.9 eV, 3.2 at 5.8 eV, 1.6 at 7.0 eV and 2.7 at 7.7 eV.", "The onsets share the error of HSE06's gap. In our tests on crystals other than halides to which it gave 4 to 6 eV, HSE06 missed 14 measured band gaps by 0.4 eV on average, nearly always too narrow, and 28 edges of absorption by as much, either way.", "The remaining notes are on the crystal's structure and ground state.", "The crystal's relaxation moved far from the starting structure.", "Its volume ends 9% smaller and its cell's a ends 7% shorter than in the measured structure from which it began. The calculation leaves out thermal and zero-point expansion."]}, "run_times": {"this_property": ["HSE06 single point with band energies (46 atoms, 12 k-points, bands at 5 k-points): 33 s on 16 vCPUs (AMD EPYC).", "r²SCAN+rVV10 single point with independent-particle optics, 2 runs (46 atoms, 48 k-points): 26 s (1 k-point for the optics, 69 empty bands) and 4.7 min (108 empty bands) on 16 vCPUs (AMD EPYC).", "Together these used 91 vCPU-minutes."]}}